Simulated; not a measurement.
{"formula": "KYb2F7", "space_group": "Cmmm", "property": "refractive index and optical absorption", "method": {"name": "r²SCAN by independent particles, moved to HSE06's gap, without excitons, local fields, phonons or spin–orbit coupling", "program": "dft", "known_error": "We have no test on compounds of ytterbium, and in our tests on 54 other crystals with direct gaps over 1.2 eV, it missed the refractive index measured below the gap by 3% on average."}, "notes": ["Spin–orbit coupling, which is left out, splits a partly filled f shell, and may change the gap and this spectrum markedly.", "The onsets share the error of HSE06's gap. We have no test on such magnets, and in our tests on 44 magnetic insulators of 3d metals HSE06 missed the measured gap by 0.7 eV on average.", "Coordinates of k are in the reciprocal axes of the conventional cell.", "The remaining notes are on the crystal's structure and ground state.", "A real form can lie above another if it is made at high pressure or temperature. DFT can also misrank two forms, as r²SCAN puts rutile above anatase, and hcp Co above bcc.", "r²SCAN binds trivalent Yb too weakly, by about 0.6 eV for each Yb atom beyond its usual error, and divalent YbCl₂ by 0.4, in our tests against measurement. It also puts Yb's filled 4f levels too high, which narrows the gap of a compound of divalent Yb or closes it.", "Beside the open 4f shell of trivalent Ce, Eu or Yb, the gap in r²SCAN usually opens at the 4f levels, and was 4 to 8 times too narrow in our tests on five oxides.", "With spin–orbit coupling a gap in r²SCAN is usually too narrow, so it needn't be nearer the real one than the gap without.", "r²SCAN can choose the wrong magnetic order, or give one to a crystal that really has none."], "caution": "Some of these results are doubtful; see the notes after them.", "values": {"refractive_index_at_long_wavelengths": 1.39, "electronic_permittivity": 1.94, "refractive_index_at_589_nm": 1.4, "refractive_index_at_589_nm_by_polarisation": {"along a": 1.39, "along b": 1.4, "along c": 1.4}, "birefringence_at_long_wavelengths": 0.001, "birefringence_at_589_nm": 0.001, "abbe_number": 150, "onset_of_direct_absorption_at_1_per_μm_eV": 6.59, "onset_above_band_gap_eV": 0.08, "onset_of_direct_absorption_at_10_per_μm_eV": 6.63, "direct_absorption_at_589_nm_per_μm": 0, "efficiency_of_an_ideal_solar_cell_0.5_μm_thick_by_direct_absorption_percent": 0.0}, "structure": {"cell": {"a": 6.891, "b": 11.078, "c": 4.264}, "sites": [["K", "2a", 0, 0, 0], ["Yb", "4j", 0, 0.306, 0.5], ["F", "2c", 0.5, 0, 0.5], ["F", "4i", 0, 0.2907, 0], ["F", "8q", 0.1889, 0.1433, 0.5]], "relaxed_in": "r²SCAN", "starting_structure": "a measured one from the Crystallography Open Database"}, "ground_state": {"method": "r²SCAN", "program": "dft", "energy_above_hull_meV_per_atom": 41, "magnetic_order": "ferromagnetic", "kind_of_order_is_decided_in_this_method": false}, "notes_on_the_results": {"notes": ["The shift to HSE06's gap, of 5.48 eV, is probably set by d or f levels. It would then be false for the other transitions, and this spectrum far from the real one.", "Every transition is moved up by 5.48 eV, which makes the least direct gap 6.59 eV, as in HSE06. The band gap in HSE06 is 6.51 eV, and without phonons nothing is absorbed between the two.", "The transition across r²SCAN's least direct gap, at the zone-boundary point k = (0, 1, 0), is forbidden or nearly so: its Kane energy 2|p|²/m is under 0.01 eV. No transition at that point up to 3.0 eV higher has a mean Kane energy of 1 eV. But absorption is strong just above that gap, so the transition across the least direct gap doesn't describe the edge.", "The polarisations' onsets lie close together: their spread, from where one reaches 1 per μm to where all do, is 0.02 eV.", "Up to 14 eV, the mean ε₂, smoothed, has a peak of 0.21 at 8.5 eV.", "The shift exceeds the gap that it corrects, so the strength of the absorption near the edge is uncertain. Where that absorption is strong, the index is uncertain too, even at long wavelengths. In a magnet one shift for all transitions is crude, and those within an ion's own shell, which colour many such crystals, are missing. r²SCAN misplaces the f levels of Yb, so the transitions from or to them are unreliable.", "The remaining notes are on the crystal's structure and ground state.", "The crystal's relaxation began in space group P2 with 10 atoms in the primitive cell, and ended within 0.03 Å of the higher symmetry of space group Cmmm.", "The crystal lies 41 meV per atom above another structure of this formula, one built by analogy with a form of KTm₂F₇, in space group C2/m, which is not calculated here and has a learned potentials' estimate. Such an estimate is often off by about 20 meV per atom. The estimate rests on a structure that a learned potential relaxed, and DFT didn't.", "One compound that might be among its lowest competing phases, KYbF₄ (space group P3_2, with 108 atoms in its primitive cell), went uncalculated, so the energy above the hull may be too low.", "The magnetic order is undecided, since the lowest states are too close to rank with confidence."]}, "run_times": {"this_property": ["HSE06 single point with band energies (10 atoms, 48 k-points, bands at 5 k-points, spin-polarised): 8.3 min on 16 vCPUs (AMD EPYC).", "r²SCAN single point with independent-particle optics, 2 runs (10 atoms, 240 k-points, spin-polarised): 2.4 min (1 k-point for the optics, 24 empty bands) and 9.6 min (44 empty bands) on 16 vCPUs (AMD EPYC).", "Together these used 5.4 vCPU-hours."]}}